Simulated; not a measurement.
{"formula": "Sb2F7", "space_group": "P2_1/m", "property": "Mössbauer parameters", "of": {"nucleus": "121Sb"}, "method": {"name": "r²SCAN+rVV10", "program": "dft", "known_error": "In our tests its isomer shifts missed 16 measured ones by 0.5 mm/s on average, and its quadrupole couplings missed 83 measured ones of various elements, three of them Sb's, by 10% in the median."}, "notes": ["The parameters are for atoms at rest. Velocities are for the γ ray of 37.13 keV. The coupling is eQVzz, for the ground level's tabulated quadrupole moment Q of −543 mb (Stone, IAEA, INDC(NDS)-0833, 2021). A site's number counts its element's sites in the structure's order.", "The isomer shift is against InSb, from the density at the nucleus by a straight line that is fitted to the measured shifts of 16 sites. In our tests that line put InSb itself at +0.47 mm/s, and not at zero. How well it ranks similar crystals hasn't been tested.", "Spin–orbit coupling is left out, which can move the gradients at and beside Sb. In our tests it moved some heavy elements' by next to nothing, and Bi's in Bi₂Se₃ by over half.", "Where the asymmetry is near 1, the signs and Vzz's axis say little.", "The remaining notes are on the crystal's structure and ground state.", "The gap of a halide in r²SCAN+rVV10 is typically 25 to 35% too narrow, by our tests."], "structure": {"cell": {"a": 4.664, "b": 10.726, "c": 10.687, "beta": 95.44}, "sites": [["Sb", "2e", 0.0788, 0.25, 0.4776], ["Sb", "2e", 0.6478, 0.25, 0.0795], ["Sb", "4f", 0.3055, 0.5608, 0.2274], ["F", "2e", 0.3424, 0.25, 0.624], ["F", "2e", 0.3667, 0.25, 0.935], ["F", "2e", 0.8087, 0.25, 0.3344], ["F", "2e", 0.8511, 0.25, 0.7868], ["F", "4f", 0.0905, 0.0091, 0.7829], ["F", "4f", 0.1367, 0.6246, 0.4476], ["F", "4f", 0.2434, 0.5803, 0.0414], ["F", "4f", 0.2955, 0.1241, 0.4062], ["F", "4f", 0.367, 0.129, 0.1512]], "relaxed_in": "r²SCAN+rVV10", "starting_structure": "a calculated one from the Materials Project"}, "values": {"sites": {"Sb1": {"isomer_shift_mm_per_s": 9.96, "quadrupole_coupling_mm_per_s": -0.33, "Vzz_1e21_V_per_m2": 0.75, "asymmetry": 0.82, "Vzz_axis": "at 51° to its shortest bond (to F)"}, "Sb2": {"isomer_shift_mm_per_s": -7.45, "quadrupole_coupling_mm_per_s": 17.03, "Vzz_1e21_V_per_m2": -38.8, "asymmetry": 0.14, "Vzz_axis": "at 24° to its shortest bond (to F)"}, "Sb3": {"isomer_shift_mm_per_s": -7.9, "quadrupole_coupling_mm_per_s": 15.81, "Vzz_1e21_V_per_m2": -36.1, "asymmetry": 0.27, "Vzz_axis": "at 33° to its shortest bond (to F)"}}, "mean_isomer_shift_mm_per_s": -3.32}, "ground_state": {"method": "r²SCAN+rVV10", "program": "dft", "energy_above_hull_meV_per_atom": 0, "magnetic_order": "none"}, "notes_on_the_results": {"notes": ["By Löwdin's projections, Sb1's valence shell holds 0.87 s and 1.46 p electrons, of which the p orbital along the axis of Vzz holds 0.49 electrons, and the two across it 0.49 each on average; Sb2's valence shell holds 1.80 s and 1.45 p electrons, of which the p orbital along the axis of Vzz holds 0.63 electrons, and the two across it 0.41 each on average; Sb3's valence shell holds 1.82 s and 1.41 p electrons, of which the p orbital along the axis of Vzz holds 0.60 electrons, and the two across it 0.41 each on average. These counts move charge from anions to cations, so they compare only between sites with like neighbours, and to about 0.03 electron. In our tests such counts followed large changes of a gradient, but not always those of about 10%. In a few test crystals an s electron was worth about −19 mm/s of shift, and a p electron +1."]}, "run_times": {"this_property": ["r²SCAN+rVV10 single point with electric field gradients (36 atoms, 72 k-points): 19 s on 16 vCPUs (AMD EPYC).", "r²SCAN+rVV10 single point (36 atoms, 72 k-points): 27 s on 16 vCPUs (AMD EPYC).", "Together these used 12 vCPU-minutes."]}}